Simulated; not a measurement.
{"formula": "Sc3IrIn3Ge2", "space_group": "P-62m", "property": "orbital make-up of the electronic states", "method": {"name": "r²SCAN, with Löwdin's projections of the states", "program": "our DFT code", "known_error": "In our tests on 61 crystals, our DFT code and VASP agreed within 0.05 eV on a centre and 1 point on a share nine times in ten, but another choice of orbitals often changes a share by 10 to 60% of itself, and typically moves a centre by 0.1 eV, or by 0.3 for an early metal's d and 0.7 for a metal's p."}, "notes": ["Our DFT code projects the states on free atoms' orbitals, made orthogonal by Löwdin's method, and our own script averages over energy, so counts and shares are approximate.", "A shell's centre is the mean energy of the middle 80% of its filled states, over all its element's atoms, and its marks are the means around their 10% and 90% points. Its count includes its share of the bonds, so a formally empty shell has one too.", "Energies are from the Fermi level, and states are counted down to −12 eV, or −17 for Sc 3d, In 5s, In 5p, Ge 4s and Ge 4p. A shell may have gaps between its marks, so its centre is a mean and needn't be a level. Weight in a distant band can pull a mark far out, and the centre too.", "Densities of states are of both spins, and are converged to about 5%, except beside narrow peaks and in dips. Those at the Fermi level are averaged over about 0.1 eV, so beside a steep edge they take in its tail.", "The rest of the states lies in shells that aren't named, such as most elements' outer s, or in no orbital, as between the atoms. Most metals' empty p shells aren't projected on, so their neighbours' counts and shares take in part of that weight.", "The d shell of Sc is wide enough to take in part of the neighbours' states, so its weight in the filled states and at the Fermi level can be too high.", "These states are calculated without spin–orbit coupling, which would split In 5p and Ir 5d."], "structure": {"cell": {"a": 7.072, "c": 4.151}, "sites": [["Sc", "3f", 0.4001, 0, 0], ["Ir", "1a", 0, 0, 0], ["In", "3g", 0.7493, 0, 0.5], ["Ge", "2d", "1/3", "2/3", 0.5]], "relaxed_in": "r²SCAN", "starting_structure": "a calculated one from the Alexandria database"}, "values": {"filled_shells": {"Sc 3d": {"electrons_per_atom": 1.8, "centre_eV": -2.25, "lower_mark_eV": -6.1, "upper_mark_eV": -0.4}, "Ir 5d": {"electrons_per_atom": 8.1, "centre_eV": -3.08, "lower_mark_eV": -4.6, "upper_mark_eV": -1.8}, "In 5s": {"electrons_per_atom": 1.0, "centre_eV": -6.94, "lower_mark_eV": -10.4, "upper_mark_eV": -2.7}, "In 5p": {"electrons_per_atom": 2.3, "centre_eV": -4.13, "lower_mark_eV": -9.2, "upper_mark_eV": -1.2}, "Ge 4s": {"electrons_per_atom": 1.3, "centre_eV": -9.37, "lower_mark_eV": -10.9, "upper_mark_eV": -4.7}, "Ge 4p": {"electrons_per_atom": 3.2, "centre_eV": -3.39, "lower_mark_eV": -6.8, "upper_mark_eV": -1.5}}, "states_at_the_fermi_level_per_eV_per_atom": 0.28, "mean_states_per_eV_per_atom_in_ranges_from_the_fermi_level": {"−1.5 to 0 eV": 0.34, "−0.3 to 0 eV": 0.25, "0 to 0.3 eV": 0.35, "0 to 1.5 eV": 0.72}, "shares_at_the_fermi_level_percent": {"Sc 3d": 68, "In 5p": 14, "Ir 5d": 6, "Ge 4p": 5, "In 5s": 2, "Ge 4s": 1, "the rest": 5}, "states_at_the_fermi_level_per_eV_per_atom_of_its_element": {"Sc 3d": 0.56, "Ir 5d": 0.15, "In 5s": 0.013, "In 5p": 0.11, "Ge 4s": 0.011, "Ge 4p": 0.06}}, "ground_state": {"method": "r²SCAN", "program": "our DFT code", "energy_above_hull_meV_per_atom": 42, "magnetic_order": "none"}, "notes_on_the_results": {"notes": ["Within 1.5 eV of the Fermi level the density of states, per eV and atom and averaged over about 0.1 eV, is highest (1.05) at the upper end of that range. Within 1.5 eV of the Fermi level it is lowest (0.20) at −0.60 eV."]}, "run_times": {"this_property": ["Our DFT code, r²SCAN single point with density of states (9 atoms, 324 k-points, 1,936-point k-mesh for the density of states): 23 s on 16 vCPUs (AMD EPYC)."]}}